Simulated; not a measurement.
{"formula": "RhZn2Ge", "space_group": "P6_3/mmc", "property": "plasma frequency and Fermi velocity", "method": {"name": "r²SCAN", "program": "The DFT code and BoltzTraP2 26.3.1", "known_error": "In our tests on 28 metals, its plasma frequencies missed the measured ones by 13% in the median and were mostly too high, most of all in the magnets Fe and FeSn, at 1.7 and 2.6 times the measured."}, "notes": ["BoltzTraP2 interpolated the bands from 150 irreducible k-points. The sums over the Fermi surface are at 300 K, without spin–orbit coupling. The plasma frequency is Drude's, unscreened. All electrons are taken to have one mean free path λ, which isn't calculated. Correlations that make electrons heavier are left out."], "values": {"plasma_frequency_eV": 5.68, "rms_fermi_velocity_1e5_m_per_s": 10.1, "resistivity_times_mean_free_path_1e-16_ohm_m2": 15.9, "lowest_plasma_frequency_eV": 2.63, "highest_plasma_frequency_eV": 6.7, "resistivity_times_mean_free_path_along_best_axis_1e-16_ohm_m2": 11.5, "resistivity_times_mean_free_path_along_worst_axis_1e-16_ohm_m2": 67.6}, "structure": {"cell": {"a": 4.133, "c": 8.2}, "sites": [["Rh", "2c", "1/3", "2/3", 0.25], ["Zn", "4f", "1/3", "2/3", 0.5712], ["Ge", "2b", 0, 0, 0.25]], "relaxed_in": "r²SCAN", "starting_structure": "a calculated one from the Alexandria database"}, "ground_state": {"method": "r²SCAN", "program": "dft", "energy_above_hull_meV_per_atom": 28, "magnetic_order": "none"}, "notes_on_the_results": {"notes": ["The plasma frequency is 6.70 eV in the ab plane and 2.63 along c, with a root mean square of 5.68. On their own k-mesh, these sums have 0.18 states per eV and atom at the Fermi level.", "The resistivity times λ is 11.5 × 10⁻¹⁶ Ω m² in the ab plane and 67.6 along c, with a harmonic mean of 15.9."]}, "run_times": {"this_property": ["r²SCAN single point with band energies, 2 runs (8 atoms, 500 k-points): 11 s (bands at 64 k-points) and 15 s (bands at 150 k-points) on 4 vCPUs (AMD EPYC).", "r²SCAN single point with band energies (8 atoms, 500 k-points, bands at 320 k-points): 9 s on 16 vCPUs (AMD EPYC).", "BoltzTraP2, band interpolation and Boltzmann transport, 2 runs (8 atoms, 5 bands): 12 s (150 irreducible k-points) and 13 s (64 irreducible k-points) on 4 vCPUs (AMD EPYC).", "Together these used 5.8 vCPU-minutes."]}}